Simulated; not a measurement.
{"formula": "C12H9F6N4P", "space_group": "P2_1", "property": "orbital make-up of the electronic states", "method": {"name": "r²SCAN+rVV10, with Löwdin's projections of the states", "program": "our DFT code", "known_error": "In our tests on 61 crystals, our DFT code and VASP agreed within 0.05 eV on a centre and 1 point on a share nine times in ten, but another choice of orbitals often changes a share by 10 to 60% of itself, and typically moves a centre by 0.1 eV, or by 0.3 for an early metal's d and 0.7 for a metal's p."}, "notes": ["Our DFT code projects the states on free atoms' orbitals, made orthogonal by Löwdin's method, and our own script averages over energy, so counts and shares are approximate.", "A shell's centre is the mean energy of the middle 80% of its filled states, over all its element's atoms, and its marks are the means around their 10% and 90% points. Its count includes its share of the bonds, so a formally empty shell has one too.", "What a shell has below the lowest energy that is counted, as in the 2s bands of N, O and F, is left out, so its count can be short.", "Energies are from the valence-band top, and states are counted down to −12 eV. A shell may have gaps between its marks, so its centre is a mean and needn't be a level. Weight in a distant band can pull a mark far out, and the centre too.", "The shares of the highest filled and the lowest empty state are means over any states that are degenerate with them. Those within 0.3 eV can differ, since a flatter band nearby can outweigh that state.", "The rest of the states lies in shells that aren't named, such as most elements' outer s, or in no orbital, as between the atoms.", "The remaining notes are on the crystal's structure and ground state.", "In a crystal of molecules, the gap in r²SCAN+rVV10 was typically 35 to 45% narrower than by G₀W₀ in our tests."], "caution": "The crystal's structure or ground state is in some doubt; see the notes after the results.", "structure": {"cell": {"a": 7.45, "b": 10.187, "c": 8.961, "beta": 92.28}, "sites": [["C", "2a", 0.0258, -0.0065, 0.1014], ["C", "2a", 0.051, 0.6069, 0.8251], ["C", "2a", 0.0817, 0.5594, 0.2881], ["C", "2a", 0.1349, 0.5464, 0.1459], ["C", "2a", 0.1242, 0.2696, 0.5541], ["C", "2a", 0.1556, 0, 0.8529], ["C", "2a", 0.2158, 0.0396, 0.5916], ["C", "2a", 0.2203, 0.1567, 0.51], ["C", "2a", 0.3251, 0.9348, 0.5578], ["C", "2a", 0.335, 0.1666, 0.3906], ["C", "2a", 0.4401, 0.9468, 0.4402], ["C", "2a", 0.4453, 0.0621, 0.357], ["H", "2a", 0.0467, 0.4056, 0.867], ["H", "2a", 0.1666, 0.9829, 0.1374], ["H", "2a", 0.155, 0.5843, 0.39], ["H", "2a", 0.2637, 0.5598, 0.0976], ["H", "2a", 0.2912, 0.9754, 0.8886], ["H", "2a", 0.3154, 0.8449, 0.6215], ["H", "2a", 0.3378, 0.2565, 0.3263], ["H", "2a", 0.5237, 0.8648, 0.4102], ["H", "2a", 0.4659, 0.5703, 0.7348], ["P", "2a", 0.4352, 0.2834, 0.9569], ["N", "2a", 0.0154, 0.0095, 0.9393], ["N", "2a", 0.1116, 0.6963, 0.7666], ["N", "2a", 0.0547, 0.3649, 0.5917], ["N", "2a", 0.1001, 0.0302, 0.7137], ["F", "2a", 0.2333, 0.2429, 0.0019], ["F", "2a", 0.364, 0.8253, 0.0869], ["F", "2a", 0.3556, 0.4167, 0.8838], ["F", "2a", 0.4892, 0.6489, 0.9711], ["F", "2a", 0.4068, 0.2101, 0.7977], ["F", "2a", 0.4657, 0.3572, 0.1163]], "relaxed_in": "r²SCAN+rVV10", "starting_structure": "a measured one from the Crystallography Open Database"}, "values": {"filled_shells": {"C 2p": {"electrons_per_atom": 2.7, "centre_eV": -4.46, "lower_mark_eV": -9.3, "upper_mark_eV": -0.4}, "H 1s": {"electrons_per_atom": 0.7, "centre_eV": -5.62, "lower_mark_eV": -9.5, "upper_mark_eV": -2.5}, "P 3p": {"electrons_per_atom": 0.8, "centre_eV": -7.24, "lower_mark_eV": -7.4, "upper_mark_eV": -6.8}, "N 2p": {"electrons_per_atom": 3.3, "centre_eV": -3.75, "lower_mark_eV": -9.0, "upper_mark_eV": -1.6}, "F 2p": {"electrons_per_atom": 5.6, "centre_eV": -4.1, "lower_mark_eV": -7.4, "upper_mark_eV": -2.1}}, "shares_within_0.3_eV_of_the_valence_band_top_percent": {"C 2p": 87, "N 2p": 12, "F 2p": 1, "the rest": 1}, "shares_within_0.3_eV_of_the_conduction_band_bottom_percent": {"C 2p": 78, "N 2p": 18, "the rest": 4}, "shares_of_the_highest_filled_state_percent": {"C 2p": 85, "N 2p": 14, "the rest": 1}, "shares_of_the_lowest_empty_state_percent": {"C 2p": 79, "N 2p": 17, "the rest": 4}}, "ground_state": {"method": "r²SCAN+rVV10", "program": "our DFT code", "energy_above_hull_meV_per_atom": 252, "magnetic_order": "none"}, "notes_on_the_results": {"notes": ["The remaining notes are on the crystal's structure and ground state.", "The crystal's relaxation moved far from the starting structure.", "Its volume ends 6% smaller than in the measured structure from which it began. The calculation leaves out thermal and zero-point expansion."]}, "run_times": {"this_property": ["Our DFT code, r²SCAN+rVV10 single point with density of states (64 atoms, 36 k-points, 336-point k-mesh for the density of states): 9.9 min on 16 vCPUs (Intel Xeon)."]}}